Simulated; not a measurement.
{"formula": "KFe2(HSeO3)(SeO3)3", "space_group": "P2", "property": "orbital make-up of the electronic states", "method": {"name": "r²SCAN+U (U = 2.5 eV on Fe), with Löwdin's projections of the states", "program": "our DFT code", "known_error": "In our tests on eleven compounds of Cr to Ni, VASP's U, which acts on other orbitals than our DFT code's, gave the d states 1 to 9 points more of the valence edge, in one made the lowest empty state another band's, and moved the d states' centre up by up to 0.4 eV and the anion's p down by up to 0.6 in the five where those were compared, while another choice of orbitals often changes a share by 10 to 60% of itself."}, "notes": ["Our DFT code projects the states on free atoms' orbitals, made orthogonal by Löwdin's method, and our own script averages over energy, so counts and shares are approximate.", "A shell's centre is the mean energy of the middle 80% of its filled states, over all its element's atoms, and its marks are the means around their 10% and 90% points. Its count includes its share of the bonds, so a formally empty shell has one too.", "Energies are from the valence-band top, and states are counted down to −12 eV, or −17 for K 3p. A shell may have gaps between its marks, so its centre is a mean and needn't be a level. Weight in a distant band can pull a mark far out, and the centre too.", "The U lowers the filled states of the shell that it acts on and raises the empty ones, so these figures depend on its size.", "The shares of the highest filled and the lowest empty state are means over any states that are degenerate with them. Those within 0.3 eV can differ, since a flatter band nearby can outweigh that state.", "The rest of the states lies in shells that aren't named, such as most elements' outer s, or in no orbital, as between the atoms. Most metals' empty p shells aren't projected on, so their neighbours' counts and shares take in part of that weight.", "These states are calculated without spin–orbit coupling, which would split Se 4p.", "The remaining notes are on the crystal's structure and ground state.", "In our tests on oxides, the gap in r²SCAN with a U missed measured ones by 0.5 eV on average, and was about as often too wide as too narrow.", "r²SCAN+U can choose the wrong magnetic order, or give one to a crystal that really has none."], "caution": "Some of these results are doubtful; see the notes after them.", "structure": {"cell": {"a": 10.049, "b": 5.295, "c": 10.64, "beta": 97.21}, "sites": [["K", "1a", 0, -0.0059, 0], ["K", "1d", 0.5, 0.0812, 0.5], ["Fe", "2e", 0.2424, 0.0545, 0.7574], ["Fe", "2e", 0.2476, 0.5692, 0.2599], ["H", "2e", 0.4822, 0.3844, 0.7339], ["Se", "2e", 0.0978, 0.0783, 0.3554], ["Se", "2e", 0.2352, 0.5618, 0.5733], ["Se", "2e", 0.2731, 0.5498, 0.9379], ["Se", "2e", 0.4086, 0.0413, 0.1528], ["O", "2e", 0.0696, 0.1256, 0.6534], ["O", "2e", 0.0997, 0.777, 0.2986], ["O", "2e", 0.1443, 0.2468, 0.2304], ["O", "2e", 0.1793, 0.7512, 0.8379], ["O", "2e", 0.1944, 0.2707, 0.9028], ["O", "2e", 0.2116, 0.6351, 0.0744], ["O", "2e", 0.3047, 0.846, 0.6139], ["O", "2e", 0.3119, 0.4902, 0.4433], ["O", "2e", 0.3278, 0.3627, 0.6805], ["O", "2e", 0.3832, 0.8648, 0.2788], ["O", "2e", 0.4219, 0.3526, 0.2269], ["O", "2e", 0.4293, 0.0028, 0.8625]], "relaxed_in": "r²SCAN+U (U = 2.5 eV on Fe)", "starting_structure": "a calculated one from the Materials Project"}, "values": {"filled_shells": {"K 3p": {"electrons_per_atom": 6.0, "centre_eV": -11.08, "lower_mark_eV": -11.3, "upper_mark_eV": -10.7}, "Fe 3d": {"electrons_per_atom": 5.6, "centre_eV": -5.81, "lower_mark_eV": -7.3, "upper_mark_eV": -1.9}, "H 1s": {"electrons_per_atom": 0.4, "centre_eV": -7.5, "lower_mark_eV": -11.6, "upper_mark_eV": -3.2}, "Se 4p": {"electrons_per_atom": 2.1, "centre_eV": -4.89, "lower_mark_eV": -7.1, "upper_mark_eV": -1.2}, "O 2p": {"electrons_per_atom": 5.0, "centre_eV": -2.88, "lower_mark_eV": -6.9, "upper_mark_eV": -0.7}}, "shares_within_0.3_eV_of_the_valence_band_top_percent": {"O 2p": 75, "Se 4p": 9, "Fe 3d": 6, "the rest": 10}, "shares_within_0.3_eV_of_the_conduction_band_bottom_percent": {"Fe 3d": 88, "O 2p": 7, "Se 4p": 3, "the rest": 2}, "shares_of_the_highest_filled_state_percent": {"O 2p": 72, "Se 4p": 12, "Fe 3d": 4, "the rest": 12}, "shares_of_the_lowest_empty_state_percent": {"Fe 3d": 87, "O 2p": 6, "Se 4p": 5, "the rest": 2}}, "ground_state": {"method": "r²SCAN+U", "program": "our DFT code", "energy_above_hull_meV_per_atom": 0, "magnetic_order": "ferrimagnetic"}, "notes_on_the_results": {"notes": ["What a shell has below the lowest energy that is counted, as in the 2s bands of N, O and F, is left out, so its count can be short. That limit may run through a band here, so the marks and centres of H 1s may depend on it.", "The highest energy at which K 3p holds most of the states is −10.93 eV, with no empty range between that and the next filled states.", "The remaining notes are on the crystal's structure and ground state.", "Its opposed Fe moments are equal, as in an antiferromagnet, and it counts as ferrimagnetic only because no symmetry relates their sites."]}, "run_times": {"this_property": ["Our DFT code, r²SCAN+U single point with density of states (40 atoms, 45 k-points, 396-point k-mesh for the density of states, spin-polarised): 8.1 min on 16 vCPUs (AMD EPYC)."]}}